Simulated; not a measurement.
{"formula": "HfPd2Au4", "space_group": "C2/m", "property": "electric field gradients and quadrupole couplings", "method": {"name": "r²SCAN", "program": "our DFT code", "known_error": "These runs use's own PAW data, which differ from the ground state's."}, "notes": ["The gradients are for atoms at rest. Vzz is the tensor's principal value of largest size. A coupling is the size of eQVzz/h, for the isotope's tabulated quadrupole moment Q (Stone, IAEA, INDC(NDS)-0833, 2021). A site's number counts its element's sites in the structure's order.", "Spin–orbit coupling is left out, which can move the gradients at and beside Hf and Au. In our tests it moved some heavy elements' by next to nothing, and Bi's in Bi₂Se₃ by over half."], "caution": "Some of these results are doubtful; see the notes after them.", "structure": {"cell": {"a": 8.183, "b": 7.944, "c": 3.915, "beta": 91.58}, "sites": [["Hf", "2a", 0, 0, 0], ["Pd", "4i", 0.2399, 0, 0.5022], ["Au", "4e", 0.25, 0.25, 0], ["Au", "4h", 0, 0.2682, 0.5]], "relaxed_in": "r²SCAN", "starting_structure": "a calculated one from the Alexandria database"}, "values": {"sites": {"Hf": {"Vzz_1e21_V_per_m2": 6.55, "asymmetry": 0.28, "isotope": "177Hf", "quadrupole_coupling_size_MHz": 534, "highest_NQR_line_MHz": 113}, "Pd": {"Vzz_1e21_V_per_m2": -6.35, "asymmetry": 0.67, "isotope": "105Pd", "quadrupole_coupling_size_MHz": 101, "highest_NQR_line_MHz": 28.3}, "Au1": {"Vzz_1e21_V_per_m2": -12.5, "asymmetry": 0.87, "Vzz_axis": "at 44° to its shortest bond (to Pd)", "isotope": "197Au", "quadrupole_coupling_size_MHz": 165, "highest_NQR_line_MHz": 92.7}, "Au2": {"Vzz_1e21_V_per_m2": -15.9, "asymmetry": 0.06, "Vzz_axis": "at 39° to its shortest bond (to Au)", "isotope": "197Au", "quadrupole_coupling_size_MHz": 210, "highest_NQR_line_MHz": 105}}}, "ground_state": {"method": "r²SCAN", "program": "our DFT code", "energy_above_hull_meV_per_atom": 71, "magnetic_order": "none"}, "notes_on_the_results": {"notes": ["By Löwdin's projections in our DFT code, Au1's d orbitals hold 9.65 electrons, and dxy + dx²−y² − (dxz + dyz)/2 − dz² is −0.01, with z along the axis of Vzz; Au2's d orbitals hold 9.64 electrons, and dxy + dx²−y² − (dxz + dyz)/2 − dz² is −0.01, with z along the axis of Vzz. These counts move charge from anions to cations, so they compare only between sites with like neighbours, and to about 0.03 electron. A positive imbalance makes Vzz more positive, but uneven p orbitals, which aren't counted, often outweigh it.", "The gradient at Pd is what is left of large parts that cancel. In our repeats of gradients over 0.3 × 10²¹ V/m² that passed our other checks, our DFT code's and VASP's sizes differed by over a quarter at 3 of 36 sites of Pd.", "The gradient at Au1 and Au2 is less sure than the known error says. Those of linear gold(I) were 11 to 38% too small, and those of square-planar gold(III) up to 1.9 mm/s off, most of all where the measured one is near zero.", "At Hf and Pd, a coarser mesh of k-points may change the gradient by up to a quarter, or by 0.04 × 10²¹ V/m² where it is small.", "Where the asymmetry is near 1, Vzz's sign and axis say little.", "The remaining notes are on the crystal's structure and ground state.", "Another structure of this formula, one built by analogy with a form of Pd₂CuAu₄, in space group C2/m too but with its atoms arranged differently, lies 64 meV per atom below the crystal."]}, "run_times": {"this_property": ["Our DFT code, r²SCAN single point with electric field gradients (7 atoms, 3,168 k-points): 43 s on 16 vCPUs (Intel Xeon).", "Our DFT code, r²SCAN single point with electric field gradients on a coarser k-mesh as a check (7 atoms, 1,408 k-points): 79 s on 4 vCPUs (Intel Xeon).", "Our DFT code, r²SCAN single point (7 atoms, 700 k-points): 18 s on 16 vCPUs (Intel Xeon).", "Together these used 22 vCPU-minutes."]}}